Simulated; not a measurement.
{"formula": "SrAgSCl", "space_group": "R-3m", "property": "band gap", "method": {"name": "HSE06, without phonons or spin–orbit coupling, but for the values that name the coupling", "program": "dft", "known_error": "In our tests on 80 compounds of Cu or Ag, HSE06 missed the measured gap by 0.35 eV on average, and was usually too narrow."}, "structure": {"cell": {"a": 4.325, "c": 36.793}, "sites": [["Ag", "6c", 0, 0, 0.1895], ["Sr", "6c", 0, 0, 0.4061], ["S", "6c", 0, 0, 0.1177], ["Cl", "6c", 0, 0, 0.2989]], "relaxed_in": "r²SCAN+rVV10", "starting_structure": "a calculated one from the Alexandria database"}, "values": {"band_gap_eV": 2.82, "gap_type": "direct", "valence_top_at": "Γ", "conduction_bottom_at": "Γ", "least_direct_gap_eV": 2.82, "band_gap_with_spin_orbit_eV": 2.79}, "ground_state": {"method": "r²SCAN+rVV10", "program": "dft", "energy_above_hull_meV_per_atom": 43, "band_gap_eV": 2.12, "magnetic_order": "none"}, "notes_on_the_results": {"notes": ["The gap with spin–orbit coupling is HSE06's, less the 0.03 eV that the coupling takes from the gap in r²SCAN on this structure."]}, "run_times": {"this_property": ["HSE06 single point with band energies (8 atoms, 64 k-points, bands at 2 k-points): 27 s on 16 vCPUs (Intel Xeon).", "r²SCAN single point, 2 runs (8 atoms): 9 s (64 k-points) and 12 s (196 k-points) on 4 vCPUs (Intel Xeon).", "r²SCAN single point with band energies, 2 runs (8 atoms, 64 k-points): 8 s (bands at 3 k-points) and 13 s (bands at 48 k-points) on 4 vCPUs (Intel Xeon).", "r²SCAN+SOC single point with band energies (8 atoms, 64 k-points, with a search for the band edges over many further k-points): 14 s on 16 vCPUs (Intel Xeon).", "Together these used 14 vCPU-minutes.", "Of these, the runs added for a study of the band edges with spin–orbit coupling (methods run: r²SCAN, r²SCAN+SOC) used 6.5 vCPU-minutes.", "A calculation may also rest on runs that weren't added for it."]}}